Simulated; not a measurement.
{"formula": "LaZn3", "space_group": "Pmmn", "property": "electric field gradients and quadrupole couplings", "method": {"name": "r²SCAN", "program": "dft", "known_error": "In our tests on 74 crystals, 83 quadrupole couplings of various elements lay typically 10% from the measured ones, and within 25% four times in five, though small ones can be far off."}, "notes": ["The gradients are for atoms at rest. Vzz is the tensor's principal value of largest size. A coupling is the size of eQVzz/h, for the isotope's tabulated quadrupole moment Q (Stone, IAEA, INDC(NDS)-0833, 2021). A site's number counts its element's sites in the structure's order."], "caution": "Some of these results are doubtful; see the notes after them.", "values": {"sites": {"La": {"Vzz_1e21_V_per_m2": -2.38, "asymmetry": 0.56, "Vzz_axis": "along b", "isotope": "139La", "quadrupole_coupling_size_MHz": 11.8, "highest_NQR_line_MHz": 2.45}, "Zn1": {"Vzz_1e21_V_per_m2": 2.04, "asymmetry": 0.64, "isotope": "67Zn", "quadrupole_coupling_size_MHz": 6.03, "highest_NQR_line_MHz": 1.69}, "Zn2": {"Vzz_1e21_V_per_m2": 3.55, "asymmetry": 0.5, "isotope": "67Zn", "quadrupole_coupling_size_MHz": 10.5, "highest_NQR_line_MHz": 3.01}}}, "structure": {"origin_choice": 2, "cell": {"a": 4.285, "b": 6.479, "c": 5.98}, "sites": [["La", "2a", 0.25, 0.25, 0.1138], ["Zn", "2b", 0.25, 0.75, 0.3153], ["Zn", "4e", 0.25, 0.0334, 0.6269]], "relaxed_in": "r²SCAN", "starting_structure": "a calculated one from the Alexandria database"}, "ground_state": {"method": "r²SCAN", "program": "dft", "energy_above_hull_meV_per_atom": 41, "magnetic_order": "none"}, "notes_on_the_results": {"notes": ["At Zn1 and Zn2, a coarser mesh of k-points may change the gradient by up to a quarter, or by 0.04 × 10²¹ V/m² where it is small.", "The remaining notes are on the crystal's structure and ground state.", "Another structure of this formula, one built by analogy with a form of PrZn₃, in space group Cmcm, lies 20 meV per atom below the crystal."]}, "run_times": {"this_property": ["r²SCAN single point with electric field gradients, 2 runs (8 atoms): 17 s (1,120 k-points) and 37 s (2,340 k-points) on 16 vCPUs (Intel Xeon)."]}}